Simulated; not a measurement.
{"fragment": "NO", "formula": "NO", "covered_by": "PhEt*, 3 in the cell, or 1.7 a nm²", "abbreviations": {"PhEt": "ethylbenzene, C8H10"}, "face": "Mo(110)", "about": "Part of a network of reactions for the thermal atomic layer deposition of Mo on itself. The slab was cut from the crystal at rev-vdW-DF2's lattice (a = 3.149 Å), and is 6.7 Å thick, with its lowest 50% of atoms held. In rev-vdW-DF2's tests of this slab with Cl, CO and an adatom, a finer k-mesh than the energies' moved an energy of adsorption by up to 0.03 eV (1.5%), a wider cell (where the site was the same) by 0.02 eV (0.8%), and more held layers by 0.02 eV (0.9%), where the percentages are of those energies' mean size. ", "method": "Plane-wave PAW DFT in our DFT code. rev-vdW-DF2 made the structures and vibrations, from starts that learned potentials proposed, and r²SCAN+rVV10, optB88-vdW and RPBE are single points on those structures. optB88-vdW is close kin to rev-vdW-DF2, so their agreement shows little. RPBE has no dispersion, so it binds large fragments too weakly, to the slab and to each other. A star marks what is adsorbed. Energies are electronic, with no zero-point energy unless they say so. PET-MAD ran with D3 dispersion. The slab is Mo100, with its lowest 50 atoms held, in a cell of 1.75 nm² by 25 Å, with a dipole correction. Its k-mesh is 2×2 shifted for structures and 3×3 for energies, which are extrapolated from a Gaussian smearing of 0.2 eV. Each energy had a search for lower electronic states. rev-vdW-DF2's also tested for a magnet, and the other methods have spin only where it found one. In a bond or a structure the slab's atoms are marked (s) and the layer's (l), and z is from the slab's highest atom under the layer alone. Atoms count as bonded within 1.22 times the sum of their covalent radii plus 0.1 Å, and hollows of different stacking aren't told apart. Wavenumbers are with the slab held still, so by the reduced mass the stretch of a bond to one of its atoms is too low, by up to about half where that atom is much the lighter. The layer is held still too, so the stretch of a heavy atom's bond to one of its light atoms can be several times too low. The layer's copies are spectators, and whatever the equation names is added to them. Every structure has that same count, which stay whole on the slab but are arranged anew, and its energy is taken against the layer alone, as its own search arranged it, which needn't be the lowest way. What is added can squeeze the spectators into the rest of a small cell, which can cost more than on a wide face at this coverage. Only a metal atom that is added, bare or in a complex, may bond to spectators, and not if one of its ligands is their like. Any other bond to one counts as another species, and so as another step. Whether such a layer would form, or last at a process's temperature, isn't tested here.", "the_layer_alone_in_rev-vdW-DF2": {"copies_by_their_bonds": {"C to 1 Mo (×3); C to 2 Mo (×2); C to 3 Mo": 3}}, "known_errors": ["Against 9 binding energies of H, O and small molecules on Ru, Rh and Ir, derived from measurements, the mean absolute error was 0.33 eV (29% of the mean size) in rev-vdW-DF2, 0.49 (43%) in r²SCAN+rVV10, 0.33 (29%) in optB88-vdW and 0.29 (25%) in RPBE. In rev-vdW-DF2, all of them were too strong. RPBE's error is mostly that of NH₃ and two alkanes, which it binds too weakly or not at all. In rev-vdW-DF2, 7 differences between them of over 0.2 eV (0.61 on average) were 25% off, and 100% had the right sign. So rev-vdW-DF2 missed our pass mark (0.2 eV and 25%, with differences under 50% off and 85% right in sign). Trends between faces are barely tested. No measured case had a halogen, a precursor or a large ligand, or was on Mo or a compound.", "That check is of clean faces. Among spectators only two values were checked, water's binding among O on Ru and CO's barrier to burning among O on Rh (with 0.44 of a layer, against the measured 0.5), and the mean absolute error was 0.18 eV (20% of the mean size) in rev-vdW-DF2, 0.33 (37%) in r²SCAN+rVV10, 0.18 (21%) in optB88-vdW and 0.27 (30%) in RPBE. These are too few for a pass.", "A lower arrangement may exist. A fragment that is no step's reactant has seldom had such a start.", "Of 161 random states and tops on covered faces, a search twice as long from another seed found one lower by over 0.1 eV for 29 (18%), by 1.12 eV at most, and only a higher one for 25. It found one for 1 of the 2 that had none.", "In 14 random cases with no spin in the narrower cells, VASP's r²SCAN+rVV10 gave the saddles' heights over their two ends within 0.008 eV of this program's on average (1.0% of their mean size), and 0.04 eV at worst."], "search": "The learned potential PET-MAD relaxed 73 starts, and then 32 changes to the lowest. Some were set aside, as it bonded to a spectator (6 starts); it broke up (5 starts). Another learned potential relaxed the lowest again. DFT relaxed 4 of the proposed structures.", "reaction": "NO(g) → NO*", "its_energy_eV": {"covered": {"rev-vdW-DF2": -3.93, "r²SCAN+rVV10": -4.09, "optB88-vdW": -3.9, "RPBE": -2.96, "range": "1.13 eV, 30% of their mean size (0.19 eV without RPBE)", "signs": "agree"}, "clean": {"rev-vdW-DF2": -3.82, "r²SCAN+rVV10": -3.96, "optB88-vdW": -3.8, "RPBE": -2.97}}, "rise_from_the_clean_face_eV": {"rev-vdW-DF2": -0.1, "r²SCAN+rVV10": -0.13, "optB88-vdW": -0.1, "RPBE": 0.0, "range": "0.13 eV, of values near zero (0.03 eV without RPBE)", "signs": "too near zero to tell"}, "in_rev-vdW-DF2": {"bonded": "N to 3 Mo; O to 2 Mo", "bonded_on_the_clean_face": "N to 3 Mo; O to 2 Mo", "bonds_to_the_slab_Å": {"N1–Mo(s)": [1.99, 2.18, 2.19], "O2–Mo(s)": [2.07, 2.28]}, "own_bonds_Å": {"N1–O2": 1.47}, "bader_charge_e": -1.46, "bader_charges_e": {"N1": -0.75, "O2": -0.71}, "work_function_eV": {"the_layer_alone": 3.58, "with_it": 3.69}, "wavenumbers_cm-1": "194 274 345 386 520 665", "to_the_nearest_spectators_Å": ["O2–H(l) 2.36", "N1–H(l) 2.81", "O2–H(l) 3.68"], "structure_Å": "N1 0.00 0.00 1.10; O2 -0.50 1.32 1.53; Mo(s) -1.21 -0.94 -0.17; Mo(s) 1.61 -0.90 -0.06; Mo(s) 0.70 1.67 -0.12; Mo(s) -2.06 1.73 -0.08; H(l) -0.05 3.42 2.51; H(l) -1.42 -1.98 2.50; H(l) -3.99 1.67 2.62"}, "notes": ["Some of the clean face's values are from a cell of another width."], "run_times": ["a search for a fragment's layers with the learned potential PET-MAD (226 atoms): 3,383 s on 16 vCPUs (AMD EPYC).", "anneals by molecular dynamics, and relaxations with a learned potential, and not DFT (154 atoms): 136 s on one shared H100.", "relaxations with a learned potential, and not DFT, 2 runs (154 to 156 atoms): 2 to 7 s each on one shared H100.", "rev-vdW-DF2 relaxation of a slab in our DFT code, 9 runs (154 to 156 atoms): 256 to 575 s each on 16 vCPUs (AMD EPYC, Intel Xeon).", "a run of our DFT code that needed more memory, 2 runs (154 to 156 atoms): 186 to 580 s each on 16 vCPUs (AMD EPYC, Intel Xeon).", "rev-vdW-DF2 single point on a slab in our DFT code, with a search for lower electronic states, 2 runs (154 to 156 atoms): 259 to 715 s each on 32 vCPUs (AMD EPYC, Intel Xeon).", "a search for a fragment's poses with the learned potential PET-MAD (102 atoms): 141 s on 16 vCPUs (AMD EPYC).", "a search for a fragment's poses among spectators with the learned potential PET-MAD (156 atoms): 636 s on 16 vCPUs (AMD EPYC).", "rev-vdW-DF2 single point on a slab in our DFT code, with a search for lower electronic states, 2 runs (154 atoms): 61 to 548 s each on 16 vCPUs (AMD EPYC).", "r²SCAN+rVV10 single point on a slab in our DFT code, with a search for lower electronic states, 2 runs (154 to 156 atoms): 332 to 738 s each on 16 vCPUs (AMD EPYC).", "optB88-vdW single point on a slab in our DFT code, with a search for lower electronic states, 2 runs (154 to 156 atoms): 117 to 157 s each on 16 vCPUs (AMD EPYC).", "RPBE single point on a slab in our DFT code, with a search for lower electronic states, 2 runs (154 to 156 atoms): 88 to 134 s each on 16 vCPUs (AMD EPYC, Intel Xeon).", "rev-vdW-DF2 force constants of an adsorbate by finite differences in our DFT code (156 atoms): 626 s on 16 vCPUs (AMD EPYC)."]}